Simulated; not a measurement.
{"material": "amorphous SiO₂/largely crystalline HfO₂ with an oxide layer of 50% Al and 50% La", "family": "dipole layers between amorphous silica and largely crystalline hafnia", "design": {"dopant": "Al", "codopant": "La", "share": 50}, "added_cations_1e14_per_cm2": {"Al": 3.63, "La": 3.63}, "method": "Learned potentials made this structure. NEP89 quenched the two films, and PET-MAD relaxed them, and then, with every mass set to 25 u, melted the middle of the stack at 5000 K, held it at 3200 K for 4.5 ps, cooled it to 1400 K in 9 ps and then to 100 K, and relaxed it. r²SCAN at 500 eV (PAW, Γ point, dipole correction) then relaxed it for up to 12 steps, towards 0.12 eV/Å. Atoms tagged 0 stayed where the potentials put them, and those tagged 2 moved as one body. The undoped stacks' and crystalline oxides' values were calculated beforehand in the DFT code, with the same PAW files. A threshold shift is the vacuum step of a blank, which is the same stack with a layer of HfO₂, less this stack's.", "check_against_measurements": "This method missed its check: for six elements, differences between mean shifts were 0.32 V off, where 0.25 was allowed and predicting no change gives 0.44. That supports a large change's direction, and not its size. The other quantities are unchecked. Measured with Al alone, in other stacks: +40 mV for each 10¹⁴/cm² (Suarez-Segovia et al., IEEE Electron Device Letters), and +0.12 V for 0.56 nm of its oxide (Zheng et al., IEEE Transactions on Electron Devices, 2022).", "limits": "There is no silicon channel, gate metal or fixed charge, and the layer was put at the interface by hand. The potentials have no explicit long-range electrostatics. PET-MAD's energies favour large dipoles more than r²SCAN's do, so it probably exaggerates differences between layers. The slab's free faces can set its gap. The melt's height is fixed by an assumed volume for each oxide, which the added thickness mostly repeats.", "note": "This is one small glass. Its step scatters from glass to glass by 0.6 to 1.2 V, depending on the layer, so only the mean of many is a prediction. A state's shares are as the DFT code divides it among the atoms, and another division would give other shares.", "zero_of_the_shifts": "The blank only adds HfO₂ to HfO₂, which should shift nothing, yet its vacuum step lies 0.26 ± 0.05 V from that of the stack with no layer, for an unknown cause. So the zero of these shifts is unsure by about that much, and those from the blank were mostly more negative than the measured ones.", "threshold_shift_of_all_cells_V": {"mean": -0.405, "standard_error": 0.08, "cells": 128, "mean_from_the_stack_with_no_layer": -0.14}, "r2SCAN": {"vacuum_step_hafnia_less_silica_eV": -2.17, "slab_gap_eV": 3.828, "highest_filled_state_shares": {"Si": 0.03, "O": 0.96, "Hf": 0.01, "Al": 0.0, "La": 0.01}, "lowest_empty_state_shares": {"Si": 0.0, "O": 0.48, "Hf": 0.38, "Al": 0.05, "La": 0.09}, "threshold_shift_V": 0.554, "largest_force_left_eV_per_angstrom": 0.078, "dopants": {"Al": {"effective_coordination_number": 4.33, "oxygen_bond_angstrom": 1.817, "share_of_its_oxygens_on_Si": 0.12, "share_of_its_oxygens_on_Hf": 0.88}, "La": {"effective_coordination_number": 5.29, "oxygen_bond_angstrom": 2.415, "share_of_its_oxygens_on_Si": 0.26, "share_of_its_oxygens_on_Hf": 0.83}}, "Si_O_Si_bridges": 44, "oxygens_on_one_Si": 8, "O_O_bonds": 0}, "structure_from_the_learned_potentials": {"cell_angstrom": [10.5, 10.5, 29.0], "elements": "Si O Si O O O O O O Si O O O O Si Si O Si O Si O O O O Si O Si Si O O Si O O Si Si Si O O O Si O Si O O O Si Si Si Si O O O O O O O O O O O Si Si O O Si O O Si O O O O Hf O O O O O O O O O O O Hf Hf Hf O Hf O O O O O Hf Hf O O Hf O Hf O O O Hf O O O O Hf Hf O O Hf O O O O Hf Hf O O Hf Hf O O Hf O O Hf O O O Hf Hf O O O Hf O Hf O Hf O Al Al O O La O O La La O O O O O Al La O O O Al", "tags": "11101010110010101110000110000110000010011010110111100110111000100001110011112122211211121222111221212222121122212221211121121112211112211221222211111111111111111111", "positions_angstrom": [[6.28, 0.499, 13.376], [10.458, 0.861, 10.339], [2.929, 9.454, 11.572], [9.895, 1.526, 6.231], [6.067, 3.857, 12.907], [2.95, 8.216, 5.508], [3.408, 2.724, 12.585], [3.954, 6.67, 8.933], [8.758, 3.574, 12.963], [0.2, 0.258, 11.844], [7.539, 0.433, 5.462], [5.524, 9.154, 5.433], [1.238, 6.988, 11.856], [8.316, 4.594, 7.874], [6.857, 9.163, 10.972], [4.426, 3.384, 8.756], [1.804, 2.605, 10.538], [7.211, 4.604, 9.091], [1.362, 9.664, 11.791], [0.412, 2.685, 6.773], [1.203, 8.597, 7.42], [1.874, 0.763, 8.398], [1.94, 2.366, 6.357], [7.199, 6.154, 9.585], [8.103, 6.509, 10.891], [10.326, 4.081, 6.209], [7.068, 9.426, 5.904], [8.041, 10.284, 8.503], [0.317, 2.795, 8.402], [5.608, 8.552, 10.118], [1.78, 2.719, 12.159], [9.375, 7.399, 7.454], [2.1, 6.208, 7.003], [9.219, 7.242, 5.836], [4.06, 9.236, 6.163], [2.875, 1.327, 7.208], [0.921, 1.48, 12.737], [3.12, 4.274, 8.428], [8.546, 5.795, 5.511], [7.466, 4.148, 12.166], [6.495, 9.641, 12.494], [1.636, 7.568, 6.23], [8.03, 8.085, 11.124], [5.764, 4.244, 8.403], [7.481, 3.776, 10.507], [4.369, 1.843, 11.514], [8.265, 1.59, 6.339], [4.298, 8.234, 9.199], [0.504, 6.752, 10.488], [4.585, 2.803, 10.259], [7.511, 10.311, 10.021], [0.289, 7.352, 5.304], [3.415, 0.221, 6.164], [9.606, 5.958, 10.672], [3.085, 8.728, 10.14], [9.588, 9.929, 8.167], [7.537, 5.784, 12.204], [3.6, 0.443, 11.318], [9.496, 10.261, 12.732], [7.849, 1.303, 7.918], [10.303, 8.498, 8.217], [2.657, 5.803, 8.477], [1.438, 5.876, 9.506], [7.112, 9.356, 7.536], [8.732, 4.411, 6.33], [4.313, 8.902, 7.714], [8.168, 8.371, 5.302], [0.978, 1.722, 9.414], [3.479, 8.716, 12.909], [0.082, 8.133, 9.741], [4.19, 2.051, 7.854], [7.878, 3.098, 5.838], [6.535, 1.284, 16.203], [6.228, 3.272, 15.769], [0.714, 8.367, 19.498], [4.524, 8.288, 19.646], [0.748, 4.315, 23.697], [0.684, 0.787, 19.962], [4.25, 4.315, 23.697], [0.749, 9.564, 23.697], [9.501, 1.906, 21.688], [0.799, 5.84, 20.079], [3.953, 3.143, 19.773], [7.749, 9.563, 23.696], [0.836, 9.817, 18.023], [4.773, 3.643, 14.403], [7.291, 8.363, 17.133], [4.251, 9.564, 23.697], [2.576, 7.231, 19.496], [6.0, 9.881, 21.877], [5.998, 1.908, 21.688], [9.501, 9.881, 21.876], [9.702, 3.744, 18.99], [2.622, 5.502, 18.372], [10.349, 6.949, 16.012], [2.499, 8.413, 23.268], [4.246, 7.124, 23.635], [2.574, 0.615, 17.976], [9.5, 3.164, 23.27], [7.714, 6.128, 20.052], [4.25, 5.749, 22.167], [7.752, 4.314, 23.698], [7.752, 7.122, 23.638], [4.251, 1.874, 23.644], [9.513, 7.116, 19.601], [2.499, 4.633, 21.879], [7.613, 2.299, 17.909], [5.295, 9.085, 16.848], [9.501, 4.628, 21.875], [6.0, 3.164, 23.271], [9.501, 8.413, 23.268], [5.292, 1.075, 17.811], [0.75, 7.122, 23.641], [4.251, 0.502, 22.172], [2.494, 7.159, 21.684], [4.416, 5.92, 20.074], [0.751, 1.873, 23.643], [4.263, 0.644, 20.04], [1.617, 2.095, 16.336], [4.259, 9.798, 18.38], [2.502, 1.911, 21.689], [8.283, 7.052, 16.037], [9.323, 1.832, 19.208], [2.5, 3.166, 23.272], [1.659, 7.546, 15.273], [8.416, 8.506, 18.778], [2.486, 1.825, 19.602], [6.001, 4.631, 21.879], [6.001, 7.157, 21.685], [5.933, 2.116, 19.419], [10.258, 6.015, 17.803], [5.773, 4.047, 18.547], [10.243, 1.006, 17.588], [7.751, 0.499, 22.17], [0.749, 5.751, 22.168], [7.776, 10.241, 16.455], [4.21, 5.422, 14.545], [7.75, 1.872, 23.639], [0.751, 0.501, 22.171], [10.432, 5.441, 14.722], [7.752, 5.748, 22.168], [9.503, 7.156, 21.686], [6.0, 8.414, 23.267], [2.501, 9.885, 21.88], [10.174, 3.888, 13.919], [4.127, 4.637, 18.91], [7.63, 1.018, 20.049], [2.627, 8.606, 17.9], [9.652, 0.277, 14.937], [3.178, 2.816, 15.493], [1.618, 3.121, 18.24], [7.55, 4.701, 17.38], [2.236, 6.134, 13.573], [1.141, 4.011, 12.85], [0.047, 2.676, 15.215], [5.753, 1.502, 12.224], [6.3, 6.815, 18.05], [10.273, 8.892, 16.648], [0.76, 4.692, 18.666], [3.336, 9.258, 15.114], [5.192, 0.458, 14.638], [7.504, 1.113, 14.243], [1.584, 0.209, 15.644], [5.934, 6.955, 19.799]]}, "structure_after_r2SCAN": {"cell_angstrom": [10.5, 10.5, 29.0], "elements": "Si O Si O O O O O O Si O O O O Si Si O Si O Si O O O O Si O Si Si O O Si O O Si Si Si O O O Si O Si O O O Si Si Si Si O O O O O O O O O O O Si Si O O Si O O Si O O O O Hf O O O O O O O O O O O Hf Hf Hf O Hf O O O O O Hf Hf O O Hf O Hf O O O Hf O O O O Hf Hf O O Hf O O O O Hf Hf O O Hf Hf O O Hf O O Hf O O O Hf Hf O O O Hf O Hf O Hf O Al Al O O La O O La La O O O O O Al La O O O Al", "tags": "11101010110010101110000110000110000010011010110111100110111000100001110011112122211211121222111221212222121122212221211121121112211112211221222211111111111111111111", "positions_angstrom": [[6.208, 0.54, 13.264], [10.425, 0.852, 10.291], [2.889, 9.447, 11.486], [9.895, 1.526, 6.231], [5.996, 3.796, 12.783], [2.95, 8.216, 5.508], [3.364, 2.652, 12.566], [3.954, 6.67, 8.933], [8.7, 3.532, 12.885], [0.154, 0.239, 11.781], [7.539, 0.433, 5.462], [5.524, 9.154, 5.433], [1.214, 7.009, 11.81], [8.316, 4.594, 7.874], [6.834, 9.15, 10.97], [4.426, 3.384, 8.756], [1.787, 2.586, 10.52], [7.206, 4.608, 9.064], [1.334, 9.67, 11.774], [0.412, 2.685, 6.773], [1.203, 8.597, 7.42], [1.874, 0.763, 8.398], [1.94, 2.366, 6.357], [7.176, 6.152, 9.575], [8.07, 6.491, 10.887], [10.326, 4.081, 6.209], [7.068, 9.426, 5.904], [8.041, 10.284, 8.503], [0.317, 2.795, 8.402], [5.566, 8.554, 10.136], [1.742, 2.689, 12.13], [9.375, 7.399, 7.454], [2.1, 6.208, 7.003], [9.219, 7.242, 5.836], [4.06, 9.236, 6.163], [2.875, 1.327, 7.208], [0.847, 1.467, 12.701], [3.12, 4.274, 8.428], [8.546, 5.795, 5.511], [7.412, 4.109, 12.09], [6.463, 9.627, 12.497], [1.636, 7.568, 6.23], [7.987, 8.057, 11.158], [5.764, 4.244, 8.403], [7.474, 3.754, 10.453], [4.32, 1.824, 11.444], [8.265, 1.59, 6.339], [4.284, 8.233, 9.184], [0.469, 6.737, 10.454], [4.528, 2.862, 10.266], [7.509, 10.284, 10.021], [0.289, 7.352, 5.304], [3.415, 0.221, 6.164], [9.576, 5.945, 10.671], [3.022, 8.727, 10.06], [9.588, 9.929, 8.167], [7.492, 5.742, 12.184], [3.545, 0.437, 11.224], [9.43, 10.229, 12.628], [7.849, 1.303, 7.918], [10.303, 8.498, 8.217], [2.657, 5.803, 8.477], [1.419, 5.867, 9.487], [7.112, 9.356, 7.536], [8.732, 4.411, 6.33], [4.313, 8.902, 7.714], [8.168, 8.371, 5.302], [0.965, 1.712, 9.393], [3.48, 8.714, 12.802], [0.044, 8.13, 9.743], [4.19, 2.051, 7.854], [7.878, 3.098, 5.838], [6.462, 1.405, 16.058], [6.146, 3.392, 15.615], [0.552, 8.478, 19.239], [4.392, 8.42, 19.425], [0.577, 4.465, 23.463], [0.524, 0.935, 19.759], [4.078, 4.465, 23.463], [0.578, 9.714, 23.463], [9.33, 2.056, 21.454], [0.641, 5.956, 19.843], [3.791, 3.286, 19.539], [7.578, 9.713, 23.462], [0.692, 9.926, 17.75], [4.691, 3.675, 14.272], [7.12, 8.452, 16.884], [4.079, 9.713, 23.463], [2.422, 7.358, 19.246], [5.829, 10.031, 21.643], [5.827, 2.058, 21.454], [9.329, 10.03, 21.642], [9.522, 3.887, 18.744], [2.476, 5.647, 18.116], [10.168, 7.048, 15.762], [2.328, 8.563, 23.034], [4.075, 7.273, 23.401], [2.443, 0.768, 17.785], [9.329, 3.314, 23.036], [7.541, 6.257, 19.826], [4.079, 5.898, 21.933], [7.58, 4.464, 23.464], [7.581, 7.272, 23.404], [4.08, 2.024, 23.41], [9.347, 7.247, 19.359], [2.328, 4.783, 21.645], [7.496, 2.407, 17.681], [5.144, 9.201, 16.648], [9.329, 4.778, 21.641], [5.829, 3.313, 23.037], [9.329, 8.563, 23.034], [5.163, 1.194, 17.611], [0.578, 7.272, 23.407], [4.08, 0.651, 21.938], [2.323, 7.309, 21.45], [4.249, 6.053, 19.836], [0.579, 2.023, 23.409], [4.1, 0.788, 19.825], [1.51, 2.182, 16.2], [4.116, 9.936, 18.177], [2.33, 2.061, 21.455], [8.093, 7.109, 15.808], [9.171, 1.967, 18.983], [2.328, 3.315, 23.038], [1.502, 7.636, 15.106], [8.203, 8.594, 18.556], [2.325, 1.968, 19.393], [5.83, 4.781, 21.645], [5.829, 7.306, 21.451], [5.77, 2.262, 19.206], [10.088, 6.144, 17.568], [5.629, 4.17, 18.34], [10.099, 1.115, 17.386], [7.58, 0.648, 21.936], [0.578, 5.9, 21.934], [7.646, 10.321, 16.282], [4.189, 5.464, 14.412], [7.579, 2.022, 23.405], [0.58, 0.651, 21.937], [10.313, 5.477, 14.577], [7.581, 5.898, 21.934], [9.332, 7.306, 21.452], [5.828, 8.564, 23.033], [2.33, 10.035, 21.646], [10.111, 3.919, 13.791], [3.98, 4.772, 18.667], [7.471, 1.158, 19.826], [2.497, 8.746, 17.686], [9.544, 0.372, 14.783], [3.071, 2.899, 15.37], [1.445, 3.266, 18.047], [7.424, 4.85, 17.145], [2.177, 6.139, 13.517], [1.113, 4.005, 12.784], [-0.048, 2.743, 15.097], [5.752, 1.456, 12.023], [6.124, 6.906, 17.816], [10.076, 8.982, 16.441], [0.577, 4.826, 18.426], [3.218, 9.344, 14.952], [5.078, 0.588, 14.478], [7.409, 1.213, 14.114], [1.44, 0.256, 15.565], [5.773, 7.081, 19.563]]}, "run_times": ["melt and quench of 2 cells with the learned potential PET-MAD, 64 runs (164 atoms): 2,289 to 4,539 s each on 4 vCPUs (AMD EPYC, Intel Xeon).", "r²SCAN relaxation, 128 runs (164 atoms): 127 to 995 s each on 16 vCPUs (AMD EPYC, Intel Xeon).", "HSE06 single point, 4 runs (164 atoms): 463 to 758 s each on 16 vCPUs (AMD EPYC)."]}